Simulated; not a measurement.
{"formula": "Y6Rh2AuTe3", "space_group": "C2/m", "property": "Bader charges", "method": {"name": "r²SCAN+rVV10, with Bader's analysis of the density", "program": "our DFT code", "known_error": "In our tests on over 100 crystals, our DFT code's and VASP's mean charges of an element differed by 0.01 e in the median, and by about 0.3 e at most, in perchlorates, where our DFT code's match a calculation with all the electrons."}, "notes": ["A Bader charge is not an oxidation state: in a salt it's usually smaller, and in an alloy it also counts how the atoms share the space.", "Our own script averages the atoms' charges, and gives any maximum of the density on a bond between two like atoms of a non-metal or metalloid to those atoms.", "Electrons between the atoms, as in an electride, count as an atom's unless the density has a maximum there.", "The values leave out spin–orbit coupling."], "values": {"mean_charges_e": {"Y": 1.7, "Rh": -2.17, "Au": -1.72, "Te": -1.39}, "mean_basin_volumes_Å3": {"Y": 16.4, "Rh": 33.1, "Au": 34.9, "Te": 40.2}}, "structure": {"cell": {"a": 7.168, "b": 12.381, "c": 7.596, "beta": 108.2}, "sites": [["Y", "4i", 0.2818, 0, 0.7917], ["Y", "8j", 0.247, 0.1754, 0.2134], ["Rh", "4g", 0, 0.332, 0], ["Au", "2a", 0, 0, 0], ["Te", "2d", 0, 0.5, 0.5], ["Te", "4h", 0, 0.161, 0.5]], "relaxed_in": "r²SCAN+rVV10", "starting_structure": "a calculated one from the Alexandria database"}, "ground_state": {"method": "r²SCAN+rVV10", "program": "our DFT code", "energy_above_hull_meV_per_atom": 81, "magnetic_order": "none"}, "run_times": {"this_property": ["Our DFT code, r²SCAN+rVV10 single point with Bader charges (12 atoms, 294 k-points): 13 s on 16 vCPUs (AMD EPYC)."]}}